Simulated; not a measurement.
{"material": "amorphous Ta₆₆Nb₁₈Zr₁₁La₅ oxide", "family": "optical oxide films and glasses", "design": {"base": "Ta", "second": "Zr", "second_percent": 11, "third": "La", "third_percent": 5, "fourth": "Nb", "fourth_percent": 18}, "nominal_atomic_percent": {"La": 1.47, "Nb": 5.3, "O": 70.54, "Ta": 19.44, "Zr": 3.24}, "method": "One cell of this glass, which learned potentials quenched from the melt and DFT then relaxed. One cell's values scatter about the glass's. Springs kept the hot anions from pairing. So fast a quench leaves more disorder than a real glass has, and the composition may really crystallise or unmix. VASP then calculated the cells in r²SCAN+rVV10 at one k-point, without spin. A cell counts as relaxed if no force is over 0.15 eV/Å. A learned potential proposes how the ions follow a strain or a field, and directions in which it slides are pinned. That can leave one cell's modulus a fifth too high. The moduli are Voigt's averages, an upper bound. Neighbours are counted within 1.32 times the cation's usual distance to its three nearest anions, and their means are over the cations. The mean bond length averages each kind of bond's median. The formation energy is from the elements' crystals and molecules, whose runs had their own cutoff and k-meshes, with no correction. The electrons' responses are plain r²SCAN's. The spectrum is of independent electrons on a finer mesh, with the empty bands raised by HSE06's shift. Tauc's line is fitted where α is 30,000 to 200,000 per cm, and no gap is given where it ends well below the cells' lowest transitions. The index is at 633 nm, from ε∞ in a finite field, with that spectrum's dispersion.", "check_against_measurements": {"summary": "Against measurements on dense films and bulk glasses of oxides and oxynitrides, this method's mean error, and its root-mean-square error in a change, were: density 1% low and 5% (45 cases); Young's modulus 18% low and 21% (29 cases); index 1% high and 3% (34 cases); dielectric constant κ 3% low and 37% (76 cases); Tauc gap 13% low and 23% (31 cases, and 1 with no value). Over amorphous materials of all sorts, they were 1% high and 2% for 50 bond lengths, and 1% high and 13% for 53 coordination numbers. No formation energy or thermal conductivity was compared.", "properties": {"density": {"bar": "met", "least_change_taken_as_resolved": "12%"}, "Young's modulus": {"bar": "missed, with an error in a change of 21% (23% among films), against a bar of 11% and 64% for predicting no change", "least_change_taken_as_resolved": "26%"}, "refractive index": {"bar": "missed, with an error in a change of 4.1% among films, against a bar of 3.5% and 19% for predicting no change", "least_change_taken_as_resolved": "7%"}, "dielectric constant κ": {"bar": "missed, with an error in a change of 37% (45% among films), against a bar of 15% and 90% for predicting no change", "least_change_taken_as_resolved": "57%"}, "Tauc gap": {"bar": "missed, with an error in a change of 23%, against a bar of 9% and 39% for predicting no change", "least_change_taken_as_resolved": "26%"}, "mean bond length": {"bar": "missed, with an error in a change of 2.7% among films, against a bar of 2% and 22% for predicting no change", "least_change_taken_as_resolved": "4%"}, "mean coordination number": {"bar": "missed, with an error in a change of 13% (15% among films), against a bar of 10% and 69% for predicting no change", "least_change_taken_as_resolved": "17%"}}}, "atoms_in_the_cell": {"La": 2, "Nb": 5, "O": 69, "Ta": 19, "Zr": 3}, "density_g_per_cm3": 6.127, "youngs_modulus_gpa": 64.594, "mean_coordination": 5.621, "mean_bond_length_angstrom": 2.016, "formation_energy_ev_per_atom": -3.083, "static_dielectric_constant": 15.925, "refractive_index": 2.019, "tauc_gap_ev": 4.558, "bulk_modulus_gpa": 53.576, "shear_modulus_gpa": 24.862, "electronic_dielectric_constant": 3.915, "hse06_gap_between_levels_at_gamma_ev": 4.495, "failures": [], "structure_from_the_learned_potential": {"cubic_cell_side_angstrom": 11.487, "positions_angstrom": {"La": [[6.021, 5.884, 10.891], [9.1, 9.164, 4.978]], "Nb": [[8.652, 8.418, 10.884], [2.735, 7.281, 10.391], [9.104, 5.194, 5.605], [6.497, 9.128, 2.635], [9.273, 1.114, 2.999]], "O": [[2.615, 6.2, 8.724], [5.296, 4.903, 8.746], [8.768, 2.967, 1.79], [10.981, 5.065, 4.792], [1.805, 0.583, 8.553], [10.84, 2.261, 2.892], [4.305, 1.644, 4.878], [7.426, 1.727, 3.446], [8.761, 10.393, 10.277], [3.338, 1.8, 2.411], [1.316, 3.315, 9.674], [0.365, 9.648, 7.96], [4.516, 9.565, 3.654], [10.447, 7.679, 3.413], [4.05, 4.587, 5.219], [3.809, 6.985, 3.311], [5.39, 1.027, 0.48], [5.865, 2.701, 6.796], [10.442, 2.286, 8.974], [7.644, 9.346, 0.777], [7.45, 5.072, 6.662], [9.988, 4.078, 11.108], [1.303, 4.26, 7.182], [1.784, 8.836, 3.368], [9.583, 11.31, 4.254], [1.979, 8.769, 9.666], [1.837, 3.226, 4.522], [2.377, 1.18, 11.136], [1.109, 3.982, 1.185], [1.241, 6.214, 2.711], [3.727, 5.597, 11.471], [9.353, 9.174, 7.316], [9.09, 0.16, 1.493], [3.452, 4.429, 2.436], [10.108, 8.404, 9.546], [9.961, 3.967, 6.773], [5.996, 9.468, 7.526], [6.162, 11.468, 5.622], [8.241, 2.066, 5.735], [6.254, 10.679, 10.275], [5.72, 3.342, 3.802], [11.148, 6.034, 8.425], [7.97, 7.787, 2.841], [11.26, 11.353, 9.917], [4.554, 7.773, 10.07], [11.24, 1.927, 0.142], [10.196, 8.149, 0.725], [3.296, 10.421, 1.324], [6.779, 9.127, 4.576], [3.903, 10.254, 9.205], [3.151, 10.083, 6.633], [8.187, 6.707, 0.332], [4.694, 7.63, 5.978], [6.53, 10.913, 2.273], [8.066, 1.648, 10.942], [11.479, 8.305, 5.661], [9.488, 0.149, 7.609], [5.2, 8.288, 1.51], [8.189, 4.926, 3.916], [2.548, 7.617, 0.893], [1.267, 5.905, 10.846], [8.071, 2.551, 8.246], [7.606, 4.363, 9.726], [1.901, 6.584, 5.417], [9.367, 6.891, 6.13], [7.118, 8.014, 9.8], [6.498, 4.608, 1.385], [11.22, 1.946, 6.05], [10.205, 5.237, 1.953]], "Ta": [[2.332, 5.422, 1.323], [3.655, 0.744, 0.945], [10.774, 3.457, 1.323], [0.741, 7.467, 4.07], [3.437, 8.741, 2.278], [9.417, 6.945, 1.866], [6.643, 4.011, 7.953], [0.772, 1.531, 10.086], [10.076, 10.327, 8.891], [9.541, 1.927, 7.06], [3.71, 6.399, 5.048], [5.572, 9.309, 9.305], [3.654, 3.125, 3.897], [8.921, 2.964, 10.045], [0.44, 3.669, 5.694], [7.294, 3.729, 2.724], [1.146, 5.096, 9.031], [6.242, 1.739, 5.189], [2.246, 10.298, 8.253]], "Zr": [[5.059, 9.684, 5.726], [10.825, 7.832, 7.507], [7.302, 11.416, 0.349]]}}, "structure_relaxed_by_dft": {"cubic_cell_side_angstrom": 11.463, "positions_angstrom": {"La": [[5.98, 5.869, 10.848], [9.099, 9.181, 4.958]], "Nb": [[8.62, 8.401, 10.891], [2.687, 7.279, 10.376], [9.063, 5.245, 5.522], [6.46, 9.099, 2.634], [9.288, 1.131, 3.011]], "O": [[2.502, 6.251, 8.688], [5.285, 4.945, 8.676], [8.764, 2.962, 1.747], [11.021, 5.27, 4.819], [1.781, 0.605, 8.507], [10.833, 2.31, 2.898], [4.285, 1.642, 4.916], [7.42, 1.715, 3.393], [8.741, 10.358, 10.286], [3.345, 1.758, 2.433], [1.357, 3.319, 9.67], [0.352, 9.61, 7.973], [4.492, 9.514, 3.676], [10.419, 7.656, 3.42], [4.099, 4.553, 5.204], [3.835, 6.916, 3.315], [5.379, 1.029, 0.473], [5.888, 2.652, 6.815], [10.477, 2.311, 8.897], [7.608, 9.325, 0.81], [7.442, 5.054, 6.582], [9.983, 4.128, 11.037], [1.293, 4.264, 7.182], [1.764, 8.699, 3.418], [9.619, 11.324, 4.278], [1.96, 8.81, 9.71], [1.832, 3.293, 4.488], [2.351, 1.154, 11.129], [1.134, 3.937, 1.151], [1.261, 6.13, 2.72], [3.688, 5.582, 11.387], [9.328, 9.168, 7.311], [9.088, 0.164, 1.518], [3.495, 4.389, 2.407], [10.057, 8.37, 9.539], [9.943, 3.967, 6.616], [6.009, 9.483, 7.529], [6.17, 11.437, 5.585], [8.247, 2.029, 5.677], [6.231, 10.63, 10.309], [5.722, 3.3, 3.789], [11.016, 5.963, 8.419], [7.944, 7.774, 2.859], [11.232, 11.339, 9.904], [4.506, 7.768, 10.027], [11.158, 1.943, 0.094], [10.151, 8.16, 0.745], [3.277, 10.371, 1.362], [6.778, 9.121, 4.577], [3.888, 10.267, 9.204], [3.133, 10.02, 6.635], [8.153, 6.686, 0.358], [4.754, 7.612, 5.988], [6.475, 10.893, 2.282], [8.078, 1.628, 10.877], [11.457, 8.23, 5.693], [9.46, 0.163, 7.616], [5.165, 8.238, 1.523], [8.188, 4.954, 3.814], [2.526, 7.572, 0.911], [1.197, 5.914, 10.833], [8.143, 2.628, 8.168], [7.56, 4.334, 9.703], [1.949, 6.512, 5.454], [9.277, 6.921, 6.129], [7.082, 7.992, 9.795], [6.432, 4.526, 1.323], [11.253, 1.973, 6.009], [10.229, 5.238, 1.922]], "Ta": [[2.346, 5.379, 1.321], [3.648, 0.713, 0.952], [10.761, 3.459, 1.287], [0.706, 7.307, 4.129], [3.389, 8.69, 2.318], [9.388, 6.928, 1.881], [6.638, 4.019, 7.912], [0.79, 1.533, 10.042], [10.046, 10.311, 8.886], [9.577, 1.916, 6.991], [3.762, 6.369, 5.07], [5.551, 9.288, 9.294], [3.645, 3.097, 3.896], [8.942, 2.963, 9.992], [0.439, 3.74, 5.675], [7.268, 3.699, 2.672], [1.074, 5.092, 9.047], [6.247, 1.738, 5.172], [2.235, 10.282, 8.246]], "Zr": [[5.064, 9.664, 5.729], [10.761, 7.792, 7.52], [7.284, 11.413, 0.367]]}}, "run_times": ["melt and quench on the learned potential PET-MAD-S 1.6 (with VASP's single points, to correct its pressure), 6 runs (98 to 102 atoms): 4,207 to 4,704 s each on 4 vCPUs (Intel Xeon).", "r²SCAN+rVV10 relaxation in VASP, 6 runs (98 to 102 atoms): 489 to 4,031 s each on 16 vCPUs (AMD EPYC, Intel Xeon).", "r²SCAN response to a field in VASP, 4 runs (98 to 102 atoms): 2,615 to 5,898 s each on 16 vCPUs (AMD EPYC, Intel Xeon).", "r²SCAN response to a field in VASP (again, by damped steps, as the Born charges had missed their sum rule) (98 atoms): 4,809 s on 16 vCPUs (AMD EPYC).", "r²SCAN+rVV10 force constants in VASP, 4 runs (98 to 102 atoms): 581 to 714 s each on 16 vCPUs (AMD EPYC, Intel Xeon).", "r²SCAN+rVV10 elastic constants in VASP, 6 runs (98 to 102 atoms): 1,076 to 1,743 s each on 16 vCPUs (AMD EPYC).", "HSE06 levels in VASP, 4 runs (98 to 102 atoms): 313 to 521 s each on 16 vCPUs (AMD EPYC, Intel Xeon).", "r²SCAN optical spectrum in VASP, 4 runs (98 to 102 atoms): 693 to 1,307 s each on 16 vCPUs (AMD EPYC)."]}